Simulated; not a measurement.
{"formula": "PbMn2F8", "space_group": "I-42m", "property": "effective masses", "method": {"name": "r²SCAN+U without spin–orbit coupling or phonons, as the bare bands' conductivity masses, averaged over each edge's carriers at 300 K", "program": "The DFT code and BoltzTraP2 26.3.1"}, "notes": ["A carrier's mass is the harmonic mean over directions.", "The distance to the next band is the least at one k-point, among the states within 0.1 eV of the edge.", "A density-of-states mass is that of one band with both spins which would hold as many carriers.", "Spin–orbit coupling on its heavy atoms can change the masses markedly.", "The moments are held in their order, which a real crystal may have lost at 300 K. Another order, even of nearly the same energy, can halve or double a heavy mass.", "These masses can depend strongly on the U, and with the same U two codes differed by a quarter in one of our tests. Real carriers in such a crystal may hop as small polarons, which are left out.", "The remaining notes are on the crystal's structure and ground state.", "In our tests on five chlorides and bromides, the gap in r²SCAN with a U was up to 1.5 eV too narrow. We have tested no fluoride, whose gap may be several eV too narrow.", "With spin–orbit coupling a gap in r²SCAN+U is usually too narrow, so it needn't be nearer the real one than the gap without.", "r²SCAN+U can choose the wrong magnetic order, or give one to a crystal that really has none."], "caution": "Some of these results are doubtful; see the notes after them.", "values": {"electron_mass_mₑ": 1.9, "electron_masses_by_direction_mₑ": {"in the ab plane": 1.8, "along c": 2.1}, "electron_density_of_states_mass_mₑ": 5.5, "effective_density_of_conduction_states_at_300_K_per_cm3": 3.2e+20, "conduction_bottom_at": "Γ", "distance_to_the_next_conduction_band_of_its_spin_eV": 0.0, "distance_to_the_conduction_bottom_of_the_other_spin_eV": 2.13, "hole_mass_mₑ": 5.7, "hole_masses_by_direction_mₑ": {"in the ab plane": 4.1, "along c": 27}, "hole_density_of_states_mass_mₑ": 4.9, "effective_density_of_valence_states_at_300_K_per_cm3": 2.7e+20, "valence_top_at": "Γ", "distance_to_the_next_valence_band_of_its_spin_eV": 0.66, "distance_to_the_valence_top_of_the_other_spin_eV": 1.35}, "structure": {"cell": {"a": 4.94, "c": 12.162}, "sites": [["Pb", "2a", 0, 0, 0], ["Mn", "4e", 0, 0, 0.3059], ["F", "8i", 0.187, 0.187, 0.4112], ["F", "8i", 0.1876, 0.1876, 0.195]], "relaxed_in": "r²SCAN+U (U = 1.7 eV on Mn)", "starting_structure": "a calculated one from the Open Quantum Materials Database"}, "ground_state": {"method": "r²SCAN+U", "program": "dft", "energy_above_hull_meV_per_atom": 0, "magnetic_order": "ferromagnetic", "kind_of_order_is_decided_in_this_method": false}, "notes_on_the_results": {"notes": ["Two bands of one spin meet at the conduction bottom, to within 5 meV.", "The gap of these bands, 1.97 eV, is well under HSE06's, 3.71, but HSE06 can overstate the gaps of such compounds, so either may be the nearer.", "The remaining notes are on the crystal's structure and ground state.", "The crystal's relaxation began in space group I-4 with 11 atoms in the primitive cell, and ended within 0.03 Å of the higher symmetry of space group I-42m.", "The magnetic order is undecided, since the lowest states are too close to rank with confidence.", "The gap depends on the order: in r²SCAN+U and on the same k-points, another state, with opposed spins and no net moment, has a gap that is 0.12 eV wider."], "on_the_method": {"known_error": "We have no test on magnets or on bands as narrow as its holes', whose masses depend strongly on the functional and the U, and whose real carriers often hop as small polarons."}}, "run_times": {"this_property": ["r²SCAN+U single point with band energies, 5 runs (11 atoms, 432 k-points, spin-polarised): from 15 s (bands at 48 k-points) to 55 s (bands at 320 k-points) on 16 vCPUs (Intel Xeon), summing to 3.5 min.", "r²SCAN+U single point with band energies (11 atoms, 432 k-points, bands at 1 k-point, spin-polarised): 60 s on 4 vCPUs (Intel Xeon).", "BoltzTraP2, band interpolation and Boltzmann transport (11 atoms, 4 bands, 526 irreducible k-points): 6 s on 4 vCPUs (Intel Xeon).", "Together these used 60 vCPU-minutes."]}}